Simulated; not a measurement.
{"formula": "Bi2Sb2Te3Se3", "space_group": "R3m", "property": "relaxed structure and formation energy", "method": {"name": "r²SCAN+rVV10", "program": "dft", "known_error": "On layered crystals in our tests, it missed measured formation enthalpies by 0.08 eV per atom and volumes by 1.9% on average. Its competing phases and elements may have used any of our builds. Put on one zero, their energies agreed within 0.13 meV per atom in nine of ten, but about one magnetic run in fifty ended in another state."}, "notes": ["A learned potential took the relaxation's first steps, and DFT finished it. No distortion of lower symmetry was looked for, except any that an order of spins or orbitals brings, so the crystal may be unstable against one.", "The values with spin–orbit coupling rest on a further run, with no atom moved. All the others leave it out. In our tests on four compounds of Pb, formation energies lay 0.12 eV per atom below measured enthalpies on average without the coupling, and 0.03 below with it.", "The hull is built from a list of measured and predicted phases of these elements, in the same method. Most of those were relaxed by a learned potential and then loosely by DFT, which in a few left the potential's cell as it was.", "Without spin–orbit coupling, which lowers free atoms of Tl, Pb, Bi and Po, the cohesive energy is too high.", "A label such as Bi1 counts that element's sites, in the structure's order.", "Our list of phases has no other structure of this formula, so none was compared.", "The relaxed crystal is itself among the listed phases, one from the Materials Project.", "Its two gaps alone don't show whether spin–orbit coupling has inverted the bands.", "Without spin–orbit coupling, the gap in r²SCAN+rVV10 of a compound of Pb, Bi or Po can be far wider than the real one, as it is in PbTe and Bi₂Te₃.", "With spin–orbit coupling a gap in r²SCAN+rVV10 is usually too narrow, unless the bands are inverted, so it needn't be nearer the real one than the gap without."], "caution": "Some of these results are doubtful; see the notes after them.", "values": {"formation_energy_eV_per_atom": -0.291, "energy_above_hull_meV_per_atom": 2, "cohesive_energy_eV_per_atom": 2.92, "band_gap_eV": 0.4, "gap_is_direct": true, "least_direct_gap_eV": 0.4, "density_g_per_cm3": 6.86, "volume_Å3_per_atom": 31.0, "magnetic_order": "none", "formation_energy_with_spin_orbit_eV_per_atom": -0.241, "band_gap_with_spin_orbit_eV": 0.11, "least_direct_gap_with_spin_orbit_eV": 0.11, "dimensions_of_bonding": 2, "is_polar": true, "nearest_neighbours_Å": {"Bi–Se": 2.87, "Sb–Te": 2.97, "Bi–Te": 3.03, "Sb–Se": 3.03}, "neighbours": {"Bi1": "6 Se (3 at 2.87 and 3 at 3.07 Å) [BiSe₆ octahedron, angles 87 to 94°]", "Bi2": "3 Te at 3.03 Å and 3 Se at 3.07 Å [BiTe₃Se₃ octahedron]", "Sb1 and Sb2": "3 Te at 2.97 to 2.98 Å and 3 Se at 3.03 Å [SbTe₃Se₃ octahedron]", "Te1": "3 Bi at 3.03 Å", "Te2 and Te3": "3 Sb at 2.97 to 2.98 Å", "Se1 and Se3": "3 Sb at 3.03 Å and 3 Bi at 3.07 Å", "Se2": "3 Bi at 2.87 Å"}, "lowest_mixture_of_other_formulas": [{"formula": "BiSbTeSe2", "space_group": "R3m", "share_of_atoms": 0.5, "formation_energy_eV_per_atom": -0.319, "structure_is_from": "our own calculations"}, {"formula": "Bi2Te2Se", "space_group": "R-3m", "share_of_atoms": 0.25, "formation_energy_eV_per_atom": -0.343, "structure_is_from": "the Materials Project"}, {"formula": "Sb2Te2Se", "space_group": "R-3m", "share_of_atoms": 0.25, "formation_energy_eV_per_atom": -0.194, "structure_is_from": "the Materials Project"}], "energy_above_that_mixture_meV_per_atom": 2}, "structure": {"cell": {"a": 4.212, "c": 60.521}, "sites": [["Bi", "3a", 0, 0, 0], ["Bi", "3a", 0, 0, 0.4959], ["Sb", "3a", 0, 0, 0.1018], ["Sb", "3a", 0, 0, 0.6058], ["Te", "3a", 0, 0, 0.1924], ["Te", "3a", 0, 0, 0.4069], ["Te", "3a", 0, 0, 0.9106], ["Se", "3a", 0, 0, 0.3023], ["Se", "3a", 0, 0, 0.6919], ["Se", "3a", 0, 0, 0.7984]], "relaxed_in": "r²SCAN+rVV10", "before_relaxation": {"source": "a calculated one from the Materials Project", "space_group": "R3m", "cell": {"a": 4.255, "c": 61.143}, "sites": [["Bi", "3a", 0, 0, 0], ["Bi", "3a", 0, 0, 0.4976], ["Sb", "3a", 0, 0, 0.1035], ["Sb", "3a", 0, 0, 0.6061], ["Te", "3a", 0, 0, 0.1941], ["Te", "3a", 0, 0, 0.4085], ["Te", "3a", 0, 0, 0.9109], ["Se", "3a", 0, 0, 0.3022], ["Se", "3a", 0, 0, 0.6918], ["Se", "3a", 0, 0, 0.8]]}}, "notes_on_the_results": {"notes": ["With a gap as narrow as this crystal's, r²SCAN+rVV10 can put the wrong valley lowest, as it does in Ge.", "Through its 6 Se, Bi1 shares edges with 6 Bi and 3 Sb, and corners with 3 Sb. Through its 3 Te and 3 Se, Bi2 shares edges with 6 Bi and 3 Sb, and corners with 3 Sb. Through its 3 Te and 3 Se, each Sb shares edges with 3 Bi and 6 Sb, and corners with 3 Bi.", "The strongest bonds, judged by their lengths, form layers, and the shortest contact between those is Te–Se at 3.81 Å.", "The formation energy is relative to rhombohedral Bi, rhombohedral Sb, trigonal Te and trigonal Se.", "No moments survive from a start with parallel spins.", "The band gap is direct, at Γ."]}, "run_times": {"relaxation_and_ground_state": ["r²SCAN+rVV10 single point, 4 runs (10 atoms, 49 k-points): from 6 s (light settings) to 21 s (spin-polarised) on 4 vCPUs (Intel Xeon), summing to 55 s.", "r²SCAN+rVV10 relaxation, 2 runs (10 atoms): 21 s (169 k-points, 5 steps) and 35 s (64 k-points, 7 steps) on 4 vCPUs.", "r²SCAN+rVV10 single point with band energies, 3 runs (10 atoms, 100 k-points): from 11 s (bands at 3 k-points) to 62 s (bands at 55 k-points) on 4 vCPUs, summing to 85 s.", "r²SCAN+rVV10+SOC single point with band energies (10 atoms, 49 k-points, bands at 7 k-points): 29 s on 4 vCPUs (AMD EPYC 9R45).", "r²SCAN+rVV10+SOC single point with band energies (10 atoms, 49 k-points, with a search for the band edges over many further k-points): 4 s on one H100 GPU.", "Together these used 15 vCPU-minutes and 4 s of an H100."]}}